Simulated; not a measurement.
{"fragment": "SiH3F", "formula": "SiH3F", "face": "C54-TiSi₂(111)", "about": "Part of a network of reactions for the thermal atomic layer deposition of TiSi2 on itself. The slab was cut from the crystal at rev-vdW-DF2's lattice (a = 4.805, b = 8.267, c = 8.541 Å), and is 6.9 Å thick, with its lowest 42% of atoms held and Si outermost. In rev-vdW-DF2 it had the lowest surface energy of 26 endings of 9 low-index faces that aren't polar, each in its smallest cell, at chemical potentials midway between those of the film's equilibria with its two neighbouring solids. In rev-vdW-DF2's tests of this slab with Cl, CO and an adatom, a finer k-mesh than the energies' moved an energy of adsorption by up to 0.01 eV (1.1%), a wider cell (where the site was the same) by 0.006 eV (0.5%), and more held layers by 0.04 eV (3.5%), where the percentages are of those energies' mean size. The film is taken to be this form of the crystal, though it may grow in another, or be amorphous.", "method": "Plane-wave PAW DFT. rev-vdW-DF2 made the structures and vibrations, from starts that learned potentials proposed, and r²SCAN+rVV10, optB88-vdW and RPBE are single points on those structures. optB88-vdW is close kin to rev-vdW-DF2, so their agreement shows little, and RPBE has no dispersion, so it binds large fragments too weakly. A star marks what is adsorbed. Each fragment is alone in its cell on a clean face, where a film that grows is crowded and rough. Energies are electronic, with no zero-point energy unless they say so. The slab is Ti24Si48, with its lowest 30 atoms held, in a cell of 1.36 nm² by 25 Å, with a dipole correction. Its k-mesh is 2×2 shifted for structures and 3×3 for energies, which are extrapolated from a Gaussian smearing of 0.2 eV. Each energy had a search for lower electronic states. rev-vdW-DF2's also tested for a magnet, and the other methods have spin only where it found one. Free molecules and solids were relaxed in rev-vdW-DF2 too, in cells and meshes of their own, and each method has one cutoff for them and the slab. Atoms count as bonded within 1.22 times the sum of their covalent radii plus 0.1 Å, and hollows of different stacking aren't told apart. Wavenumbers are with the slab held still, so by the reduced mass the stretch of a bond to one of its atoms is too low, by up to about half where that atom is much the lighter.", "search": "The learned potential PET-MAD relaxed 40 starts, which were made by bringing the free molecule down onto the face, so a form that lies behind a barrier isn't among them. It then tried 16 changes to the lowest. Another learned potential relaxed 96 more starts. DFT relaxed 5 of the proposed structures.", "known_errors": ["Against 9 binding energies of H, O and small molecules on Ru, Rh and Ir, derived from measurements, the mean absolute error was 0.33 eV (29% of the mean size) in rev-vdW-DF2, 0.49 (43%) in r²SCAN+rVV10, 0.33 (29%) in optB88-vdW and 0.29 (25%) in RPBE. In rev-vdW-DF2, all of them were too strong. RPBE's error is mostly that of NH₃ and two alkanes, which it binds too weakly or not at all. In rev-vdW-DF2, 7 differences between them of over 0.2 eV (0.61 on average) were 25% off, and 100% had the right sign. So rev-vdW-DF2 missed our pass mark (0.2 eV and 25%, with differences under 50% off and 85% right in sign). Trends between faces are barely tested. No measured case had a halogen, a precursor or a large ligand, or was on Mo or a compound.", "A random 75 early fragments were searched again, about three times as hard and from another seed. In rev-vdW-DF2 that found a state over 0.1 eV lower (3% of a mean formation energy) in 6 of them, by at most 0.8 eV. The larger ones among them had had about 50 to 65 starts on PET-MAD, where later ones have 112."], "adsorption_energy_eV": {"reaction": "SiH3F(g) → SiH3F*", "rev-vdW-DF2": -0.45, "r²SCAN+rVV10": -0.5, "optB88-vdW": -0.38, "RPBE": 0.09, "range": "0.59 eV, 166% of their mean size (0.12 eV without RPBE)", "signs": "differ, but only by RPBE's"}, "formation_energy_eV": {"reaction": "HF(g) + SiH4(g) → SiH3F* + H2(g)", "rev-vdW-DF2": -1.55, "r²SCAN+rVV10": -1.66, "optB88-vdW": -1.55, "RPBE": -0.89, "range": "0.77 eV, 55% of their mean size (0.11 eV without RPBE)", "signs": "agree"}, "desorption": {"about": "Whole, by detailed balance with an ideal gas, assuming that every collision sticks with no barrier, on 15 sites a nm². It may react sooner. The adsorbate's atoms vibrate harmonically on a rigid slab, with imaginary modes and those under 50 cm⁻¹ raised to that, which understates the entropy of what is loosely bound.", "°C": [200, 300, 400], "rev-vdW-DF2_zero_point_change_on_adsorbing_eV": -0.01, "free_energy_of_adsorption_at_10_Pa_eV": {"rev-vdW-DF2": [0.67, 0.9, 1.13], "r²SCAN+rVV10": [0.62, 0.85, 1.08], "optB88-vdW": [0.74, 0.97, 1.2]}, "log10_rate_constant_per_s": {"rev-vdW-DF2": [11.2, 12.0, 12.4], "r²SCAN+rVV10": [10.7, 11.5, 12.0], "optB88-vdW": [11.9, 12.5, 12.9], "range": [1.2, 1.0, 0.9]}, "unbound_at_this_structure_or_too_weakly_bound_for_a_rate_in": ["RPBE"]}, "in_rev-vdW-DF2": {"bonded": "Si to 1 Si and 1 Ti; H to 1 Ti", "bonds_to_the_slab_Å": {"Si2–Si(s)": [2.8], "Si2–Ti(s)": [2.8], "H5–Ti(s)": [1.84]}, "own_bonds_Å": {"F1–Si2": 1.63, "Si2–H3": 1.5, "Si2–H4": 1.49, "Si2–H5": 1.68}, "bader_charge_e": -0.31, "bader_charges_e": {"F1": -0.87, "Si2": 2.44, "H3": -0.65, "H4": -0.65, "H5": -0.59}, "work_function_eV": {"clean": 4.68, "with_it": 4.9}, "d_band_centre_of_the_bonded_atoms_when_clean_eV": 1.13, "largest_move_of_a_slab_atom_Å": 0.11, "wavenumbers_cm-1": "45 55 86 129 240 447 590 747 761 805 863 940 1517 2119 2132", "poses_and_their_eV_above_it_on_the_structures_mesh": [["Si to 1 Si and 1 Ti; H to 1 Ti", 0.0], ["Si to 1 Ti; H to 1 Si and 1 Ti", 0.05], ["no bond to the slab", 0.22]], "structure_Å": "F1 0.00 0.00 2.69; Si2 -1.13 -0.85 1.86; H3 -1.15 -2.20 2.50; H4 -2.38 -0.09 2.12; H5 -0.01 -1.17 0.64; Ti(s) -0.82 -0.64 -0.92; Si(s) -2.52 -2.36 -0.05"}, "doubts": ["Some of these results are doubtful; see the notes after them."], "notes_on_the_results": {"doubts": ["In DFT 1 of its 5 starts didn't stay whole, and the lowest of those became SiH2F* + H*, so this minimum may be a high and short-lived one, whose energy is no guide to how strongly the face binds it."]}, "run_times": ["a search for a fragment's poses with the learned potential PET-MAD (77 atoms): 250 s on 16 vCPUs (AMD EPYC).", "relaxations with a learned potential, and not DFT (77 atoms): 8 s on one shared H100.", "rev-vdW-DF2 relaxation of a slab, 6 runs (72 to 77 atoms): 25 to 147 s each on 16 vCPUs (AMD EPYC).", "rev-vdW-DF2 single point on a slab, with a search for lower electronic states, 4 runs (72 to 77 atoms): 14 to 280 s each on 16 vCPUs (AMD EPYC).", "r²SCAN+rVV10 single point on a slab, with a search for lower electronic states, 2 runs (72 to 77 atoms): 85 to 202 s each on 16 vCPUs (AMD EPYC).", "optB88-vdW single point on a slab, with a search for lower electronic states, 2 runs (72 to 77 atoms): 27 to 59 s each on 16 vCPUs (AMD EPYC).", "RPBE single point on a slab, with a search for lower electronic states, 2 runs (72 to 77 atoms): 19 to 42 s each on 16 vCPUs (AMD EPYC).", "rev-vdW-DF2 force constants of an adsorbate by finite differences in the DFT code (77 atoms): 507 s on 16 vCPUs (AMD EPYC)."]}